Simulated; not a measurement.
{"formula": "La4MgZn2Al", "space_group": "R-3m", "property": "orbital make-up of the electronic states", "method": {"name": "r²SCAN, with Löwdin's projections of the states", "program": "our DFT code", "known_error": "In our tests on 61 crystals, our DFT code and VASP agreed within 0.05 eV on a centre and 1 point on a share nine times in ten, but another choice of orbitals often changes a share by 10 to 60% of itself, and typically moves a centre by 0.1 eV, or by 0.3 for an early metal's d and 0.7 for a metal's p."}, "notes": ["Our DFT code projects the states on free atoms' orbitals, made orthogonal by Löwdin's method, and our own script averages over energy, so counts and shares are approximate.", "A shell's centre is the mean energy of the middle 80% of its filled states, over all its element's atoms, and its marks are the means around their 10% and 90% points. Its count includes its share of the bonds, so a formally empty shell has one too.", "In our tests against measurement (in arXiv:1505.05245 and arXiv:2007.11150), r²SCAN put the d states of Zn and Cd 1.6 to 3.2 eV too high.", "Energies are from the Fermi level, and states are counted down to −12 eV, or −17 for La 5d, Zn 3d and Al 3p. A shell may have gaps between its marks, so its centre is a mean and needn't be a level. Weight in a distant band can pull a mark far out, and the centre too.", "Densities of states are of both spins, and are converged to about 5%, except beside narrow peaks and in dips. Those at the Fermi level are averaged over about 0.1 eV, so beside a steep edge they take in its tail.", "The rest of the states lies in shells that aren't named, such as most elements' outer s, or in no orbital, as between the atoms. Most metals' empty p shells aren't projected on, so their neighbours' counts and shares take in part of that weight.", "The d shell of La is wide enough to take in part of the neighbours' states, so its weight in the filled states and at the Fermi level can be too high.", "The f shell of La is empty in the free atom, so its count is mixed in from other states, and its weight in the filled states and at the Fermi level depends much on the projection."], "structure": {"cell": {"a": 5.407, "c": 26.598}, "sites": [["La", "6c", 0, 0, 0.1289], ["La", "6c", 0, 0, 0.3791], ["Mg", "3a", 0, 0, 0], ["Zn", "6c", 0, 0, 0.2566], ["Al", "3b", 0, 0, 0.5]], "relaxed_in": "r²SCAN", "starting_structure": "a calculated one from the Alexandria database"}, "values": {"filled_shells": {"La 5d": {"electrons_per_atom": 2.6, "centre_eV": -1.41, "lower_mark_eV": -4.1, "upper_mark_eV": -0.2}, "La 4f": {"electrons_per_atom": 0.1, "centre_eV": -0.81, "lower_mark_eV": -3.0, "upper_mark_eV": -0.1}, "Zn 3d": {"electrons_per_atom": 10.0, "centre_eV": -7.06, "lower_mark_eV": -7.1, "upper_mark_eV": -7.0}, "Al 3p": {"electrons_per_atom": 2.1, "centre_eV": -1.27, "lower_mark_eV": -2.8, "upper_mark_eV": -0.3}}, "states_at_the_fermi_level_per_eV_per_atom": 1.08, "mean_states_per_eV_per_atom_in_ranges_from_the_fermi_level": {"−1.5 to 0 eV": 0.87, "−0.3 to 0 eV": 1.0, "0 to 0.3 eV": 1.03, "0 to 1.5 eV": 0.98}, "shares_at_the_fermi_level_percent": {"La 5d": 68, "Al 3p": 9, "La 4f": 7, "the rest": 16}, "states_at_the_fermi_level_per_eV_per_atom_of_its_element": {"La 5d": 1.46, "La 4f": 0.15, "Zn 3d": 0.016, "Al 3p": 0.74}}, "ground_state": {"method": "r²SCAN", "program": "our DFT code", "energy_above_hull_meV_per_atom": 44, "magnetic_order": "none"}, "notes_on_the_results": {"notes": ["Within 1.5 eV of the Fermi level the density of states, per eV and atom and averaged over about 0.1 eV, is highest (1.60) at +1.15 eV. Within 1.5 eV of the Fermi level it is lowest (0.23) at +0.55 eV."]}, "run_times": {"this_property": ["Our DFT code, r²SCAN single point with density of states (8 atoms, 8×8×8 k-mesh, 14×14×14 k-mesh for the density of states): 29 s on 16 vCPUs (AMD EPYC)."]}}